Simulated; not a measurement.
{"property": "adsorption energy", "adsorbate": "MgCp2", "adsorbate_name": "bis(cyclopentadienyl)magnesium", "adsorbate_formula": "C10H10Mg", "surface": "Ru(0001), with a quarter layer of O in hcp hollows (2×2)", "series": ["Adsorption of the compounds MCp2 on Ru(0001), with a quarter layer of O in hcp hollows (2×2), changing the central atom M", "Adsorption of MgCp2 on metals with adsorbed O, changing the metal, with its usual cover of O", "Adsorption of MgCp2 on the metals, nitrides and oxides that meet in selective deposition, changing the surface", "Adsorption of MgCp2 on Ru(0001), changing how the surface is ended"], "definition": "The energy of the slab with one adsorbate, less those of the relaxed clean slab and the free adsorbate, so that a negative one means binding. It has no zero-point, thermal or spin–orbit term.", "method": "Plane-wave PAW DFT, with a dipole correction and Gaussian smearing of 0.2 eV, extrapolated to none. r²SCAN+rVV10 relaxed the slabs at a cutoff of 570 eV with a shifted 2×2 mesh, and their energies are single points with a shifted 3×3 mesh. rev-vdW-DF2 and vdW-DF2 each relaxed the lowest structure and its references again, with no search of its own (so a looser form may be lower in it) and with the slab scaled to its own lattice, at 510 eV (570 for vdW-DF2). The free adsorbate is in a box, at Γ with 0.01 eV of smearing, relaxed from a conformer that the learned potential OrbMol chose. The DFT code's cutoffs are the middle of a smooth edge, and its single points have its search for lower electronic states. The slab's runs have no spin.", "slab": "The slab was cut from the bulk crystal, with 4 atomic layers. The lowest 2 are held at the bulk's places. Its cell has 64 Ru and 4 O, and one adsorbate on one side, which is 0.99 per nm².", "search": "The learned potential PET-MAD with D3 and another learned potential proposed poses from 240 starts and 48 further moves. DFT took a few steps in 14 trials, and went on to relax 4. The search was for the whole molecule, and didn't look for its reactions, whose products may lie much lower. A further search with PET-MAD, from 80 more starts, let the molecule's ligands slip on its metal, and DFT's trials include its best whole poses. Starts were put in contact, so a barrier may lie between the gas and a structure here.", "known_errors": "This sort of face wasn't checked against measurements. On others r²SCAN+rVV10 mostly bound small adsorbates too strongly, with mean errors of 23% for atoms, radicals and CO on bare metals, 31% for other molecules there and 41% on bare conducting compounds. Against the RPA on its own structures, on Cu, Ru, Mo and TiN, r²SCAN+rVV10 bound molecules more strongly by 0.42 eV on average (44%, in 38 cases), and atoms and radicals by 0.45 eV (12%, in 17). rev-vdW-DF2 did so by 21% and 13%. In 70 random cases, two searches that were at least as thorough as this one differed by over 0.05 eV in five (by up to 1.2 eV, or about 50%), and in a sixth only one of them found a minimum with the molecule whole. So a lower structure is missed in a few per cent or more. In 25 cases, 1.3 to 2 times the area moved the energy by 0.02 eV on average (1%), and 0.19 at most. On ten metallic faces two more held layers moved CO's and O's energies by 0.06 eV on average (2%), and by 0.13 at most.", "notes": ["A ligand has slipped or loosened, so that 6 of the molecule's 10 Mg–C bonds are still near a normal length."], "doubts": ["Some of these results are doubtful; see the notes after them."], "adsorption_energy_eV": {"r²SCAN+rVV10": -1.98, "rev-vdW-DF2": -1.73, "vdW-DF2": -1.34}, "agreement": "The 3 functionals agree on the sign. They span 0.64 eV, or 32% of r²SCAN+rVV10's value.", "in_r²SCAN+rVV10": {"geometry": {"about": "A bond here is a distance within 0.4 Å of the sum of two covalent radii, or 0.3 Å with H.", "binding": "Its Mg is bonded to 1 O of the surface; 2 of its C are each bonded to 1 Ru of the surface. Within the adsorbate 2 Mg–C bonds opened.", "bonds_to_the_surface": {"adsorbate Mg (which had bonds to 10 C) to surface O (which had bonds to 3 Ru)": {"ang": [1.97], "bond_index_ICOBI": [0.15]}, "adsorbate C (which had bonds to 2 C, 1 H and 1 Mg) to surface Ru": {"ang": [2.31, 2.57], "bond_index_ICOBI": [0.36, 0.18]}}, "height_of_its_lowest_C_over_the_outermost_O_ang": 1.14, "its_most_changed_bonds_free_and_adsorbed_ang": {"Mg–C": [[2.322, 3.539], [2.322, 3.434], [2.322, 2.919], [2.322, 2.693]], "C–C": [[1.418, 1.373], [1.418, 1.451], [1.418, 1.446], [1.418, 1.392]], "C–H": [[1.08, 1.104], [1.08, 1.096], [1.08, 1.082], [1.08, 1.079]]}, "largest_move_in_the_slab_but_for_H_ang": {"O": 0.11}, "shortest_distance_to_its_periodic_images_ang": 3.31}, "parts_of_the_energy_eV": {"straining_the_slab": 0.22, "straining_the_adsorbate": 2.22, "between_its_periodic_images_without_the_slab": -0.03, "joining_the_two_in_those_shapes": -4.39}, "rVV10's_term_within_the_whole_eV": -0.95, "bader_charges_e": {"net_on_the_adsorbate's_atoms": 0.49, "at_its_closest_bonds_before_and_after": {"adsorbate Mg (which had bonds to 10 C)": [1.71, 1.72], "surface O (which had bonds to 3 Ru)": [-0.93, -1.15], "adsorbate C (which had bonds to 2 C, 1 H and 1 Mg)": [-0.2, -0.19], "surface Ru": [-0.01, 0.1]}}, "dipole_of_the_free_adsorbate_debye": 0.0, "work_function_clean_and_covered_eV": [5.29, 4.22], "d_band_centre_of_the_clean_site_from_the_fermi_level_eV": {"Ru": -1.64}, "structure": {"about": "In Å, from the slab's nearest atom, with z along the outward normal.", "cell_ang": [[10.788, 0.0, 0.0], [-5.394, 9.343, 0.0], [0.0, 0.0, 28.0]], "adsorbate": ["Mg -0.77 -1.05 1.48", "C 0.55 -2.02 3.21", "C 1.11 -2.43 2.00", "C 0.15 -3.23 1.31", "C -1.01 -3.33 2.15", "C -0.75 -2.60 3.31", "H 1.03 -1.41 3.96", "H 2.11 -2.19 1.64", "H 0.40 -4.01 0.57", "H -1.89 -3.91 1.92", "H -1.43 -2.49 4.15", "C -2.72 1.74 1.05", "C -2.92 0.54 1.82", "C -1.92 0.47 2.79", "C -1.07 1.61 2.65", "C -1.57 2.40 1.64", "H -3.62 2.34 0.84", "H -3.78 -0.11 1.73", "H -1.90 -0.24 3.61", "H -0.20 1.83 3.26", "H -1.20 3.38 1.36"], "nearest_atoms_of_the_slab": ["O 0.00 0.00 0.00", "Ru -0.01 -3.08 -1.25", "Ru -2.69 1.58 -1.25", "O -2.72 -4.66 -0.11", "O -5.41 0.02 -0.10", "O 2.69 -4.64 -0.13", "Ru 1.26 -5.47 -1.27", "Ru -1.27 3.88 -1.25", "Ru -5.42 1.67 -1.25", "Ru -1.43 -0.79 -1.28", "Ru -1.29 -5.49 -1.24", "Ru 2.70 -3.00 -1.25", "Ru -3.98 -0.81 -1.24", "Ru 1.43 -0.79 -1.24", "Ru 0.00 1.66 -1.23", "Ru -2.72 -3.00 -1.23", "Ru 1.25 3.87 -1.24", "Ru 3.95 -0.80 -1.24"]}}, "as_the_other_functionals_relaxed_it": {"rev-vdW-DF2": {"lattice_longer_by_percent": 0.5, "binding": "Its Mg is bonded to 1 O of the surface; 2 of its C are each bonded to 1 Ru of the surface. Within the adsorbate 3 Mg–C bonds opened.", "bond_from_its_Mg_to_O_ang": 1.99}, "vdW-DF2": {"lattice_longer_by_percent": 3.6, "binding": "Its Mg is bonded to 1 O of the surface; 1 of its C is bonded to 1 Ru of the surface. Within the adsorbate 3 Mg–C bonds opened.", "bond_from_its_Mg_to_O_ang": 1.98}}, "orbital_levels_from_the_vacuum_eV": {"about": "An empty level within 1.2 eV of the vacuum is left out.", "r²SCAN+rVV10": {"free_adsorbate": {"highest_filled": -5.53}}}, "notes_on_the_results": {"doubts": ["It counts as whole, but has 3 Mg–C bonds stretched by over 18%, and so has gone part of the way to a reaction."]}, "runs_below": "They are those on the slab with its adsorbate, and any that ran out of memory. The references' had like inputs, and are left out with their warnings. The first steps were stopped after six on purpose, which the DFT code can call a failure.", "run_times": ["relaxations with a learned potential, and not DFT (89 atoms): 31 s on one shared H100.", "search for poses with the learned potential PET-MAD-S 1.6.0 and D3, 2 runs (89 atoms): 1,153 to 1,211 s each on 16 vCPUs (AMD EPYC).", "r²SCAN+rVV10 first steps from several poses in the DFT code, 4 runs (89 atoms): 492 to 2,645 s each on 8 vCPUs (AMD EPYC, Intel Xeon).", "r²SCAN+rVV10 relaxation, 6 runs (89 atoms): 335 to 1,038 s each on 8 vCPUs (AMD EPYC, Intel Xeon).", "r²SCAN+rVV10 single point (89 atoms): 1,676 s on 8 vCPUs (Intel Xeon).", "rev-vdW-DF2 relaxation (89 atoms): 335 s on 8 vCPUs (Intel Xeon).", "rev-vdW-DF2 single point (89 atoms): 198 s on 8 vCPUs (Intel Xeon).", "vdW-DF2 relaxation (89 atoms): 1,246 s on 8 vCPUs (AMD EPYC).", "vdW-DF2 single point (89 atoms): 149 s on 8 vCPUs (AMD EPYC)."]}